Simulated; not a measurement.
{"formula": "ThSe", "space_group": "Fm-3m", "property": "phonon-limited electrical resistivity", "method": {"name": "An attempt at harmonic phonons and their coupling to the electrons by linear response in r²SCAN, without spin–orbit coupling, and then at the Boltzmann equation, whose result our own script scales to the converged plasma energy", "program": "dft", "known_error": "In our tests, several metals that have been made had an imaginary phonon in PBEsol, and of the 48 that didn't, three had one in r²SCAN."}, "notes": ["Spin–orbit coupling is left out, which may matter with Th.", "The second relaxation and the linear response have no dispersion forces.", "The remaining notes are on the crystal's structure and ground state.", "A real form can lie above another if it is made at high pressure or temperature. DFT can also misrank two forms, as r²SCAN puts rutile above anatase, and hcp Co above bcc."], "caution": "Some of these results are doubtful; see the notes after them.", "structure": {"cell": {"a": 5.922}, "sites": [["Th", "4a", 0, 0, 0], ["Se", "4b", 0.5, 0.5, 0.5]], "relaxed_in": "r²SCAN+rVV10", "starting_structure": "a measured one from the Crystallography Open Database"}, "values": {"resistivity_300K_microohm_cm": null}, "ground_state": {"method": "r²SCAN+rVV10", "program": "dft", "energy_above_hull_meV_per_atom": 7, "magnetic_order": "none"}, "notes_on_the_results": {"notes": ["No value is given. In r²SCAN it has an imaginary harmonic phonon, of 5.0i meV at q = (1, 0, 0) in the reciprocal axes of the cell that is given. The crystal may distort, or be held by its atoms' own motion, or the functional may be wrong. In that phonon, Se has 51% of the atoms' mean square displacement and Th 49%. Of the mean square motion between Se and its nearest neighbours (Th), nearly all is across the bonds. There were 2 runs, in which the phonons' mesh, the k-points and the Fermi surface's mesh stood for supercells of the following widths. At 13, 38 and 101 Å, some phonons came out imaginary between the calculated wavevectors, and λ was 0.64. At 17, 34 and 109 Å, a calculated phonon was imaginary, at 5.0i meV. The last run that gave numbers is the one at 13, 38 and 101 Å.", "The run's numbers follow all the same. They may be far off.", "The DFT code relaxed the crystal again in r²SCAN, where its volume is 1.0% larger. Linear response gave its harmonic phonons and their coupling to the electrons, on a mesh that stands for a supercell 13 Å wide. The electrons' smearing of 0.4 eV, with which the phonons were calculated, can hide a weak charge-density wave. For the sums over the Fermi surface, the phonons and their coupling were interpolated onto a much denser mesh.", "By the Boltzmann equation, phonons give a perfect crystal 27.4 μΩ cm at 300 K.", "Carriers, in r²SCAN: a plasma energy of 5.39 eV, 0.69 states per eV per atom at the Fermi level, and a root mean square speed of 0.65 × 10⁶ m/s.", "Scattering: λ = 0.64, and λ_tr = 0.81 with each collision counted by how much it turns the current. Half of λ_tr comes from phonons under 3.7 meV. Phonons this soft may be real, or too soft. In our test, r²SCAN gave Cd such phonons, and two to three times its measured resistivity. The lifetime, by Drude's formula, is 6.15 fs.", "In μΩ cm, the resistivity is 1207 λ_tr over the square of the plasma energy in eV, times 0.99 for how fully 300 K excites the phonons, and times 0.81 for the rest: the current favours the states that scatter least, and the bands change within kT of the Fermi level. With only the temperature and the phonons' excitation changed, as in Ziman's formula, it rises by 0.338% per K at 300 K, and falls to 6.49 μΩ cm at 77 K, where that formula errs high. Half of the resistivity at 77 K comes from phonons under 3.4 meV.", "The mean free path, weighted by the current, is 4.71 nm. A square wire 8 nm wide along an edge of the cubic cell would have 39.1 μΩ cm, if its walls scatter every electron diffusely. Wires in other directions may differ: in our two tests on cubic metals, they gave up to 7% more in NiAl, and about twice as much in ReO₃.", "By Drude's formula, the resistivity is scaled from the plasma energy on the Fermi surface's mesh to the converged one. The mean free path isn't scaled, and its change with the mesh isn't given. With an eighth of the points on the mesh for the Fermi surface, the resistivity comes out within 1%, and the wire's differs by under 1%. The full mesh's density of states is within 3% of the converged one. These numbers are from the run at 13, 38 and 101 Å. The phonons were calculated directly at none of the wavevectors that would double the primitive cell, so an instability there could be missed. The usual correction of the interpolated phonons, from a finer mesh of k-points, couldn't be had, so they are interpolated plainly, which can put λ a fifth or more off.", "The remaining notes are on the crystal's structure and ground state.", "The crystal lies 7 meV per atom above another structure of this formula, one from our own calculations in space group P4/nmm."]}, "run_times": {"this_property": ["r²SCAN single point (2 atoms, 6×6×6 k-mesh): 5 s on 4 vCPUs (Intel Xeon).", "r²SCAN relaxation, 2 runs (2 atoms): 10 s (12×12×12 k-mesh, 4 steps) and 11 s (16×16×16 k-mesh, 2 steps) on 4 vCPUs (Intel Xeon).", "r²SCAN DFPT electron–phonon coupling with its ground state, Boltzmann resistivity and Eliashberg equations (2 atoms, 9×9×9 k-mesh, 3×3×3 q-mesh, 24×24×24 fine k- and q-mesh): 4.7 min on 16 vCPUs (Intel Xeon).", "r²SCAN DFPT electron–phonon coupling with its ground state, Boltzmann resistivity and Eliashberg equations, stopped early after an imaginary phonon (2 atoms, 8×8×8 k-mesh, 4×4×4 q-mesh): 19 s on 16 vCPUs (AMD EPYC).", "Together these used 83 vCPU-minutes."]}}